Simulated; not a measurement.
{"formula": "SiC", "crystal": "3C-SiC", "space_group": "F-43m", "property": "how much a point defect lowers the lattice thermal conductivity", "of": {"defect": "Cr on C's site", "site": "4c (0.25, 0.25, 0.25)", "charge": 1, "unpaired_electrons": 3, "guest's_distance_from_that_site_in_r²SCAN_Å": 1.35, "masses_amu": {"Cr": 52.0, "C": 12.0}, "1e20_per_cm3_as_percent_of_the_atoms": 0.1}, "series": ["Defects on C's site in 3C-SiC, at a charge of +1, as scatterers of heat", "Cr on C's site in 3C-SiC, at each charge, as a scatterer of heat", "Cr on C's site in different crystals, at a charge of +1, as a scatterer of heat"], "method": {"programs": "VASP 6.6.1 for the forces, phono3py 4.13 for three-phonon scattering and the Boltzmann equation, FourPhonon 1.3 for four-phonon scattering, and our own scripts for the sum over the three lowest branches, isotope scattering (by Tamura's formula), relaxations, force constants and T-matrix", "steps": ["The defect's spin and starting structure were taken from a separate search of ours in VASP, among several structures. By that search's energies in r²SCAN, set against HSE06's band edges, this is its stable charge for Fermi levels from 0.76 to 2.14 eV above the valence-band top, in a gap of 2.23 eV.", "It was relaxed in r²SCAN in supercells of 64 and 216 sites, and from r²SCAN's structure in HSE06 and in PBEsol in 64, each at that method's own lattice constants, in a uniform background charge, with its spin held. Since one k-point can distort a defect in the small supercell, r²SCAN relaxed it there with 4 symmetric ones, and the force that one alone then leaves was taken out of the other two methods' relaxations. Its distances and stretching constants are given for the large supercell in r²SCAN, and for the small one in the other two. ", "In each of those, force constants were calculated for the guest and its first neighbours, and for any far-moved or spin-bearing atoms and their neighbours, by moves of ±0.02 Å, with symmetry used for equivalent atoms. In r²SCAN's small supercell that was done for the nearest 20 atoms, out to about the second neighbours, and every method takes the outer ones' part from there. HSE06 and PBEsol take the change from the small supercell to the large one from r²SCAN. Further out, to about 8 Å, the change in the force constants comes from the defect's strain and the pure crystal's third-order constants.", "Each phonon's rate of scattering is the T-matrix's, which holds to all orders for one defect in an endless crystal (after Mingo and others, 2010). It's averaged over the defect's orientations, multiplied by the concentration, and added to the phonon's other rates. A rate that is given for a frequency is a weighted mean over the phonons within about 12% of it, each scaled to it as the fourth power (or within about 20% and as the square, for the pure crystal's). So near a sharp resonance it can be far from the rate at that very frequency. Mass and bonds interfere, so their separate parts don't add up to the whole. A resonance here is a frequency at which one scattering channel's phase shift rises through an odd multiple of π/2, where that channel scatters as strongly as it can. It may be sharp or very broad, and is counted only if the shift goes on by at least 0.1π before it falls back. The shifts are found with the crystal's spectrum smoothed over about 0.2% of its highest frequency, so a resonance that needs a sharper feature of that spectrum, such as a flat band's edge, isn't counted. In 200 tests on coarser grids of frequencies and wavevectors, 96% gave the same result within 3%. In the others the lowest resonance moved by up to 60%, or was found on only one grid.", "The pure crystal was relaxed in each method, at 0 K and with no thermal expansion. HSE06's was relaxed in r²SCAN with the hybrid's change in the forces and stress added, as found in a supercell of 64 atoms.", "Its harmonic force constants come from moving each atom by ±0.02 Å, in r²SCAN in a supercell of 216 atoms. HSE06's and PBEsol's are those, plus the method's own difference from r²SCAN in 64 atoms. Each supercell has one k-point, away from Γ, and a cutoff of 420 eV. The dipoles' long-range part has VASP's Born charges in PBEsol, and the electronic permittivity in r²SCAN from our DFT code. It's multiplied by 1.02 in HSE06 and 0.92 in PBEsol, as fitted to their distant force constants.", "Its third- and fourth-order constants were fitted to the forces in small, randomly shaken supercells, in r²SCAN and in PBEsol. HSE06 has no fit of its own. It takes r²SCAN's, with the third order multiplied by 1.02, the ratio of the two methods' cubic forces in one shaken supercell.", "The conductivity is the lattice's alone, with three-phonon, four-phonon and natural isotope scattering, and is a mean over directions unless one is named. Relaxation times were summed over a mesh of 29,791 wavevectors, except in the three lowest branches, which our own script summed over 6,000 distinct ones that crowd towards Γ. There the three- and four-phonon rates are interpolated, with the three-phonon ones near Γ calculated on meshes two and four times as fine. For longer waves than were calculated, both are taken to fall as the square of the frequency. What the full solution of the Boltzmann equation adds to the relaxation times' result was taken from a mesh of 9,261 wavevectors, and the tunnelling between branches was added."], "known_error": "This method missed our pass mark against measurements at 300 K. For 11 impurities that give few free carriers, r²SCAN's added thermal resistivity is typically off by a factor of 1.6, either way, where the mark was 1.5. The worst three are off by 2.5 to 3, and the conductivity itself typically by 22%. Of 21 pairs of their samples that differ clearly, 15 are in the right order. A twelfth impurity gave no result. It's much worse for dopants that give free carriers. For five in Si, 3C-SiC and GaN, the measured added resistivity is typically four times r²SCAN's, and can be far more, probably because the carriers' own scattering is left out. So these values aren't those of a crystal with that many free carriers. The change in the force constants is cut off beyond the nearest atoms, in every method alike. Against r²SCAN's own forces for a frozen sound wave, on ten dopants, that put the bonds' part of the scattering off by about 10% in the middle of the acoustic band, and by a typical factor of 1.5 (2.7 at worst) at the lowest frequencies tested, either way. Against published calculations of 12 defects, r²SCAN's added resistivity is within 40% for nine. For three shallow dopants it's about two to four times smaller than theirs, which we haven't explained."}, "results": {"r²SCAN": {"mean_conductivity_at_300_K_without_free_carriers_W_per_m_K": {"pure": 477, "1e17 per cm³": 474, "1e18 per cm³": 452, "1e19 per cm³": 339, "1e20 per cm³": 160, "1e21 per cm³": 52.0}, "defects_per_cm3_that_lower_it_by": {"a tenth": 2.1e+18, "half": 3.4e+19}, "with_1e20_defects_per_cm3": {"fall_at_300_K_percent": 67, "added_thermal_resistivity_at_300_K_m_K_per_kW": 4.2, "conductivity_at_300_K_with_part_of_the_scattering_W_per_m_K": {"the change of mass alone": 263, "the change of the bonds alone": 185}, "other_conductivities_W_per_m_K": {"at 200 K": {"pure": 921, "with_defects": 224}, "at 400 K": {"pure": 317, "with_defects": 128}, "at 600 K": {"pure": 190, "with_defects": 95.1}, "with boundaries that limit free paths to 20 nm, at 300 K": {"pure": 37.9, "with_defects": 25.7}, "with boundaries that limit free paths to 100 nm, at 300 K": {"pure": 115, "with_defects": 48.8}, "with boundaries that limit free paths to 1000 nm, at 300 K": {"pure": 282, "with_defects": 75.9}}, "below_which_half_of_the_heat_is_carried_by_relaxation_times_at_300_K": {"frequency_THz": {"pure": 5.7}, "free_path_nm": {"pure": 470}}, "mean_scattering_rates_of_phonons_at_300_K_per_ns": {"2 THz": {"by_the_defects": 0.72, "by_their_mass_alone": 0.15, "by_their_bonds_alone": 0.48, "in_the_pure_crystal": 1.9}, "3 THz": {"by_the_defects": 7.1, "by_their_mass_alone": 0.88, "by_their_bonds_alone": 3.4, "in_the_pure_crystal": 9.2}, "4 THz": {"by_the_defects": 180, "by_their_mass_alone": 3.6, "by_their_bonds_alone": 21, "in_the_pure_crystal": 8.1}, "6 THz": {"by_the_defects": 140, "by_their_mass_alone": 44, "by_their_bonds_alone": 120, "in_the_pure_crystal": 25}, "8 THz": {"by_the_defects": 230, "by_their_mass_alone": 110, "by_their_bonds_alone": 190, "in_the_pure_crystal": 28}, "12 THz": {"by_the_defects": 150, "by_their_mass_alone": 42, "by_their_bonds_alone": 140, "in_the_pure_crystal": 100}}}, "lowest_resonance": {"frequency_THz": 4.2}, "the_guest's_neighbours": [{"to": "3 C", "distance_Å": 2.14, "stretching_constant_eV_per_Å2": 6.0}, {"to": "3 Si", "distance_Å": 2.19, "stretching_constant_eV_per_Å2": 13.5}, {"to": "1 Si", "distance_Å": 3.1, "stretching_constant_eV_per_Å2": -1.9}], "C's_neighbours_in_the_pure_crystal": [{"to": "4 Si", "distance_Å": 1.89, "stretching_constant_eV_per_Å2": 10.0}], "principal_stiffnesses_against_moving_that_atom_alone_eV_per_Å2": {"Cr": [13.4, 27.6, 27.6], "C in the pure crystal": [25.4, 25.4, 25.4]}}, "HSE06": {"mean_conductivity_at_300_K_without_free_carriers_W_per_m_K": {"pure": 517, "1e17 per cm³": 514, "1e18 per cm³": 487, "1e19 per cm³": 357, "1e20 per cm³": 162, "1e21 per cm³": 52.1}, "defects_per_cm3_that_lower_it_by": {"a tenth": 1.9e+18, "half": 3e+19}, "with_1e20_defects_per_cm3": {"fall_at_300_K_percent": 69, "added_thermal_resistivity_at_300_K_m_K_per_kW": 4.2, "conductivity_at_300_K_with_part_of_the_scattering_W_per_m_K": {"the change of mass alone": 278, "the change of the bonds alone": 187}, "other_conductivities_W_per_m_K": {"at 200 K": {"pure": 986, "with_defects": 226}, "at 400 K": {"pure": 344, "with_defects": 131}, "at 600 K": {"pure": 207, "with_defects": 98.2}, "with boundaries that limit free paths to 20 nm, at 300 K": {"pure": 39.1, "with_defects": 26.2}, "with boundaries that limit free paths to 100 nm, at 300 K": {"pure": 121, "with_defects": 49.8}, "with boundaries that limit free paths to 1000 nm, at 300 K": {"pure": 305, "with_defects": 77.5}}, "below_which_half_of_the_heat_is_carried_by_relaxation_times_at_300_K": {"frequency_THz": {"pure": 5.8}, "free_path_nm": {"pure": 510}}, "mean_scattering_rates_of_phonons_at_300_K_per_ns": {"2 THz": {"by_the_defects": 0.74, "by_their_mass_alone": 0.15, "by_their_bonds_alone": 0.5, "in_the_pure_crystal": 1.9}, "3 THz": {"by_the_defects": 7.3, "by_their_mass_alone": 0.88, "by_their_bonds_alone": 3.6, "in_the_pure_crystal": 8.5}, "4 THz": {"by_the_defects": 170, "by_their_mass_alone": 3.6, "by_their_bonds_alone": 23, "in_the_pure_crystal": 7.4}, "6 THz": {"by_the_defects": 150, "by_their_mass_alone": 44, "by_their_bonds_alone": 120, "in_the_pure_crystal": 22}, "8 THz": {"by_the_defects": 240, "by_their_mass_alone": 110, "by_their_bonds_alone": 200, "in_the_pure_crystal": 28}, "12 THz": {"by_the_defects": 160, "by_their_mass_alone": 41, "by_their_bonds_alone": 150, "in_the_pure_crystal": 91}}}, "lowest_resonance": {"frequency_THz": 4.3}, "the_guest's_neighbours": [{"to": "3 C", "distance_Å": 2.12, "stretching_constant_eV_per_Å2": 6.4}, {"to": "3 Si", "distance_Å": 2.19, "stretching_constant_eV_per_Å2": 13.9}, {"to": "1 Si"}], "C's_neighbours_in_the_pure_crystal": [{"to": "4 Si", "distance_Å": 1.88, "stretching_constant_eV_per_Å2": 10.5}], "principal_stiffnesses_against_moving_that_atom_alone_eV_per_Å2": {"Cr": [14.3, 27.7, 27.7], "C in the pure crystal": [26.1, 26.1, 26.1]}}, "PBEsol": {"mean_conductivity_at_300_K_without_free_carriers_W_per_m_K": {"pure": 463, "1e17 per cm³": 460, "1e18 per cm³": 440, "1e19 per cm³": 326, "1e20 per cm³": 126, "1e21 per cm³": 32.9}, "defects_per_cm3_that_lower_it_by": {"a tenth": 2.3e+18, "half": 2.8e+19}, "with_1e20_defects_per_cm3": {"fall_at_300_K_percent": 73, "added_thermal_resistivity_at_300_K_m_K_per_kW": 5.8, "conductivity_at_300_K_with_part_of_the_scattering_W_per_m_K": {"the change of mass alone": 253, "the change of the bonds alone": 138}, "other_conductivities_W_per_m_K": {"at 200 K": {"pure": 892, "with_defects": 158}, "at 400 K": {"pure": 306, "with_defects": 107}, "at 600 K": {"pure": 182, "with_defects": 83.9}, "with boundaries that limit free paths to 20 nm, at 300 K": {"pure": 37.5, "with_defects": 25.3}, "with boundaries that limit free paths to 100 nm, at 300 K": {"pure": 113, "with_defects": 48.1}, "with boundaries that limit free paths to 1000 nm, at 300 K": {"pure": 279, "with_defects": 72.2}}, "below_which_half_of_the_heat_is_carried_by_relaxation_times_at_300_K": {"frequency_THz": {"pure": 5.5}, "free_path_nm": {"pure": 510}}, "mean_scattering_rates_of_phonons_at_300_K_per_ns": {"2 THz": {"by_the_defects": 4.0, "by_their_mass_alone": 0.17, "by_their_bonds_alone": 2.2, "in_the_pure_crystal": 2.6}, "3 THz": {"by_the_defects": 380, "by_their_mass_alone": 1.0, "by_their_bonds_alone": 42, "in_the_pure_crystal": 8.7}, "4 THz": {"by_the_defects": 35, "by_their_mass_alone": 4.5, "by_their_bonds_alone": 230, "in_the_pure_crystal": 7.2}, "6 THz": {"by_the_defects": 160, "by_their_mass_alone": 61, "by_their_bonds_alone": 94, "in_the_pure_crystal": 25}, "8 THz": {"by_the_defects": 210, "by_their_mass_alone": 90, "by_their_bonds_alone": 180, "in_the_pure_crystal": 32}, "12 THz": {"by_the_defects": 180, "by_their_mass_alone": 44, "by_their_bonds_alone": 160, "in_the_pure_crystal": 100}}}, "lowest_resonance": {"frequency_THz": 3.0}, "the_guest's_neighbours": [{"to": "3 C", "distance_Å": 2.07, "stretching_constant_eV_per_Å2": 7.2}, {"to": "3 Si", "distance_Å": 2.21, "stretching_constant_eV_per_Å2": 12.1}, {"to": "3 Si", "distance_Å": 2.49, "stretching_constant_eV_per_Å2": 4.1}, {"to": "1 Si", "distance_Å": 3.32, "stretching_constant_eV_per_Å2": -2.5}], "C's_neighbours_in_the_pure_crystal": [{"to": "4 Si", "distance_Å": 1.89, "stretching_constant_eV_per_Å2": 10.1}], "principal_stiffnesses_against_moving_that_atom_alone_eV_per_Å2": {"Cr": [12.4, 27.3, 27.3], "C in the pure crystal": [24.3, 24.3, 24.3]}}}, "structure": {"host": {"cell_in_Å": {"r²SCAN": {"a": 4.354}, "HSE06": {"a": 4.344}, "PBEsol": {"a": 4.358}}, "sites_in_r²SCAN": [["Si", "4a", 0.0, 0.0, 0.0], ["C", "4c", 0.25, 0.25, 0.25]], "starting_structure": "a measured one from the Crystallography Open Database"}, "the_guest's_place_in_r²SCAN_as_fractions_of_the_cell": [0.429, 0.429, 0.429], "nearby_atoms_in_r²SCAN_in_Å_from_the_guest_with_x_along_a_and_y_in_the_plane_of_a_and_b": [["Cr", 0.0, 0.0, 0.0], ["C", 1.41, 1.41, -0.79], ["C", 1.41, -0.79, 1.41], ["C", -0.79, 1.41, 1.41], ["Si", 0.38, 0.38, -2.13], ["Si", 0.38, -2.13, 0.38], ["Si", -2.13, 0.38, 0.38], ["Si", 2.55, 0.3, 0.3], ["Si", 0.3, 0.3, 2.55], ["Si", 0.3, 2.55, 0.3], ["Si", -1.79, -1.79, -1.79]]}, "notes": {"on all the methods": ["These values are for this defect alone, spread at random, with no clusters or precipitates. The higher concentrations may be far more than the crystal can dissolve.", "A charged defect comes with free carriers or with other defects that balance its charge, and their own scattering is left out, as is any heat that carriers conduct. For a shallow dopant, the free carriers can scatter more than the dopant does.", "The charge's pull on the ions is included only within the supercell. In 16 tests in r²SCAN, carrying it on to 11 Å by Coulomb's law typically raised the added resistivity by about 10% (from −4 to +21%), so it's probably a little low here, unless other charges screen that pull. The rates at the lowest frequencies typically rose by half, and at most nearly threefold, while some others fell. In 56 more tests it moved the lowest resonance by over 10% in about a tenth, and at most by a factor of two.", "Scattering by the defect's spin, or by its hopping between equivalent distortions, is left out.", "In r²SCAN the guest has moved 1.4 Å off the site of the C that it replaces, so it isn't a plain substitution, and is more like an interstitial beside a vacancy.", "Spin–orbit coupling is left out.", "In r²SCAN, the added resistivity at 1e20 per cm³ changes by 6.8% without the finest mesh of wavevectors, by relaxation times, and by 2.3% if the second neighbours' own force constants come from the strain alone.", "The pure crystal's own force constants and scattering rates were calculated once beforehand, in 93 core-hours, which the runs below leave out.", "VASP prints its BRMIX warning once in a charged cell's first, rough run, since that starts from neutral atoms' density. That one is harmless."]}, "run_times": ["r²SCAN relaxation in VASP, 2 runs (64 to 216 atoms): 648 to 1,395 s each on 32 vCPUs (Intel Xeon).", "r²SCAN relaxation in VASP (64 atoms): 81 s on 16 vCPUs (AMD EPYC).", "r²SCAN force constants in VASP, 2 runs (64 atoms): 322 to 1,327 s each on 16 vCPUs (AMD EPYC, Intel Xeon).", "the change in the force constants, and the supercell's stability, 4 runs: 2 s each on 4 vCPUs (AMD EPYC, Intel Xeon).", "r²SCAN force constants in VASP, 4 runs (216 atoms): 1,891 to 3,323 s each on 32 vCPUs (AMD EPYC).", "the T-matrix, and the Boltzmann equation in phono3py, 3 runs: 288 to 464 s each on 16 vCPUs (AMD EPYC, Intel Xeon).", "the scattering's phase shifts, for any resonances, 3 runs: 72 to 90 s each on 16 vCPUs (Intel Xeon).", "HSE06 relaxation in VASP (64 atoms): 296 s on 16 vCPUs (Intel Xeon).", "HSE06 single point, with the orbitals' phases, in VASP (64 atoms): 206 s on 16 vCPUs (Intel Xeon).", "HSE06 force constants in VASP, 2 runs (64 atoms): 617 to 1,834 s each on 16 vCPUs (AMD EPYC, Intel Xeon).", "PBEsol relaxation in VASP (64 atoms): 223 s on 16 vCPUs (AMD EPYC).", "PBEsol force constants in VASP (64 atoms): 673 s on 16 vCPUs (AMD EPYC)."]}